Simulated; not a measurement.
{"formula": "Al2SiO5", "space_group": "Pnma", "property": "Raman spectrum", "method": {"name": "harmonic modes at Γ, from force constants, Born charges and Raman tensors by perturbation theory in r²SCAN, with Placzek's formula for a powder's areas at 532 nm and 300 K, off resonance", "program": "The DFT code, with our own scripts for the modes, their symmetries and their areas", "known_error": "In our tests on 40 insulators, half of 110 measured Raman lines were met within 1.4%, and nine in ten within 7%; the line of largest area was the one that is measured strongest in 8 of 10 crystals (whose spectra we took from memory), and no efficiency was set against a measured one."}, "notes": ["Strongest means of largest area. Widths aren't calculated, and a narrow line may stand taller.", "Only a few kinds of bond are examined in naming a mode's motion, so it may also stretch others.", "The remaining notes are on the crystal's structure and ground state.", "The gap in r²SCAN is typically 20 to 30% too narrow, by our tests."], "caution": "Some of these results are doubtful; see the notes after them.", "values": {"lines_allowed_by_symmetry": 42, "strongest_line_cm-1": 962, "strongest_line_percent_of_area": 17, "strongest_line_efficiency_1e-9_per_cm_per_sr": 6.4, "total_efficiency_1e-9_per_cm_per_sr": 39, "lines": [{"frequency_cm-1": 144, "symmetry": "Ag", "area_percent_of_strongest": 22, "kinetic_energy_and_motion": "O 82%"}, {"frequency_cm-1": 163, "symmetry": "B2g", "area_percent_of_strongest": "<1", "kinetic_energy_and_motion": "O 81%"}, {"frequency_cm-1": 187, "symmetry": "B2g", "area_percent_of_strongest": "<1", "kinetic_energy_and_motion": "O 66%, Si 18%, Al 16%"}, {"frequency_cm-1": 210, "symmetry": "B3g", "area_percent_of_strongest": 2, "kinetic_energy_and_motion": "O 37%, Al 37%, Si 27%"}, {"frequency_cm-1": 217, "symmetry": "B1g", "area_percent_of_strongest": 2, "kinetic_energy_and_motion": "Al 37%, O 35%, Si 28%"}, {"frequency_cm-1": 236, "symmetry": "Ag", "area_percent_of_strongest": 50, "kinetic_energy_and_motion": "O 56%, Si 30%"}, {"frequency_cm-1": 259, "symmetry": "B3g", "area_percent_of_strongest": "<1", "kinetic_energy_and_motion": "O 95%"}, {"frequency_cm-1": 260, "symmetry": "B2g", "area_percent_of_strongest": "<1", "kinetic_energy_and_motion": "O 84%"}, {"frequency_cm-1": 267, "symmetry": "B1g", "area_percent_of_strongest": "<1", "kinetic_energy_and_motion": "O 95%"}, {"frequency_cm-1": 306, "symmetry": "Ag", "area_percent_of_strongest": 34, "kinetic_energy_and_motion": "O 68%, Al 16%, Si 16%"}, {"frequency_cm-1": 312, "symmetry": "Ag", "area_percent_of_strongest": 94, "kinetic_energy_and_motion": "Al 52%, O 45%"}, {"frequency_cm-1": 315, "symmetry": "B2g", "area_percent_of_strongest": 1, "kinetic_energy_and_motion": "O 47%, Al 39%"}, {"frequency_cm-1": 351, "symmetry": "B3g", "area_percent_of_strongest": 2, "kinetic_energy_and_motion": "O 94%"}, {"frequency_cm-1": 363, "symmetry": "Ag", "area_percent_of_strongest": 2, "kinetic_energy_and_motion": "O 91%"}, {"frequency_cm-1": 387, "symmetry": "B1g", "area_percent_of_strongest": 2, "kinetic_energy_and_motion": "O 97%"}, {"frequency_cm-1": 391, "symmetry": "B2g", "area_percent_of_strongest": 7, "kinetic_energy_and_motion": "O 54%, Al 30%, Si 16%"}, {"frequency_cm-1": 408, "symmetry": "Ag", "area_percent_of_strongest": 5, "kinetic_energy_and_motion": "O 71%, Al 26%"}, {"frequency_cm-1": 422, "symmetry": "B2g", "area_percent_of_strongest": 20, "kinetic_energy_and_motion": "O 75%, Al 23%"}, {"frequency_cm-1": 431, "symmetry": "B1g", "area_percent_of_strongest": "<1", "kinetic_energy_and_motion": "O 96%"}, {"frequency_cm-1": 438, "symmetry": "B3g", "area_percent_of_strongest": 3, "kinetic_energy_and_motion": "O 96%"}, {"frequency_cm-1": 453, "symmetry": "B2g", "area_percent_of_strongest": "<1", "kinetic_energy_and_motion": "O 66%, Si 30%"}, {"frequency_cm-1": 455, "symmetry": "Ag", "area_percent_of_strongest": 63, "kinetic_energy_and_motion": "O 75%, Si 23%"}, {"frequency_cm-1": 481, "symmetry": "B3g", "area_percent_of_strongest": 7, "kinetic_energy_and_motion": "O 94%"}, {"frequency_cm-1": 530, "symmetry": "B1g", "area_percent_of_strongest": 2, "kinetic_energy_and_motion": "O 70%, Si 18%"}, {"frequency_cm-1": 596, "symmetry": "Ag", "area_percent_of_strongest": 41, "kinetic_energy_and_motion": "O 42%, Al 29%, Si 28%"}, {"frequency_cm-1": 600, "symmetry": "B1g", "area_percent_of_strongest": 2, "kinetic_energy_and_motion": "O 97%"}, {"frequency_cm-1": 640, "symmetry": "B3g", "area_percent_of_strongest": "<1", "kinetic_energy_and_motion": "O 54%, Al 26%, Si 21%"}, {"frequency_cm-1": 647, "symmetry": "B2g", "area_percent_of_strongest": "<1", "kinetic_energy_and_motion": "O 59%, Si 21%, Al 20%"}, {"frequency_cm-1": 692, "symmetry": "B3g", "area_percent_of_strongest": "<1", "kinetic_energy_and_motion": "O 71%, Al 28%"}, {"frequency_cm-1": 707, "symmetry": "B1g", "area_percent_of_strongest": 11, "kinetic_energy_and_motion": "O 54%, Al 43%"}, {"frequency_cm-1": 714, "symmetry": "Ag", "area_percent_of_strongest": 18, "kinetic_energy_and_motion": "O 57%, Al 29%"}, {"frequency_cm-1": 772, "symmetry": "B2g", "area_percent_of_strongest": "<1", "kinetic_energy_and_motion": "O 73%, Al 21%"}, {"frequency_cm-1": 788, "symmetry": "B2g", "area_percent_of_strongest": "<1", "kinetic_energy_and_motion": "O 75%, Al 18%"}, {"frequency_cm-1": 793, "symmetry": "Ag", "area_percent_of_strongest": 2, "kinetic_energy_and_motion": "O 80%"}, {"frequency_cm-1": 873, "symmetry": "Ag", "area_percent_of_strongest": 45, "kinetic_energy_and_motion": "O 72%, Si 27%; stretches Si–O"}, {"frequency_cm-1": 898, "symmetry": "B3g", "area_percent_of_strongest": 1, "kinetic_energy_and_motion": "O 60%, Si 40%; stretches Si–O"}, {"frequency_cm-1": 906, "symmetry": "B2g", "area_percent_of_strongest": 3, "kinetic_energy_and_motion": "O 76%, Si 18%; stretches Si–O"}, {"frequency_cm-1": 907, "symmetry": "B1g", "area_percent_of_strongest": 28, "kinetic_energy_and_motion": "O 56%, Si 44%; stretches Si–O"}, {"frequency_cm-1": 962, "symmetry": "Ag", "area_percent_of_strongest": 100, "kinetic_energy_and_motion": "O 83%; stretches Si–O"}, {"frequency_cm-1": 1038, "symmetry": "B2g", "area_percent_of_strongest": 7, "kinetic_energy_and_motion": "O 68%, Si 26%; stretches Si–O"}, {"frequency_cm-1": 1133, "symmetry": "Ag", "area_percent_of_strongest": 21, "kinetic_energy_and_motion": "O 77%, Si 20%; stretches Si–O"}, {"frequency_cm-1": 1138, "symmetry": "B2g", "area_percent_of_strongest": 4, "kinetic_energy_and_motion": "O 76%, Si 22%; stretches Si–O"}], "optical_modes_by_where_symmetry_allows_them": {"Raman": "13Ag + 8B1g + 13B2g + 8B3g", "infrared": "15B1u + 10B2u + 15B3u", "neither Raman nor infrared": "11Au"}, "mean_electronic_permittivity": 2.74}, "structure": {"cell": {"a": 7.68, "b": 5.767, "c": 7.499}, "sites": [["Al", "4a", 0, 0, 0], ["Al", "4c", 0.1549, 0.25, 0.3575], ["Si", "4c", 0.3403, 0.25, 0.8464], ["O", "4c", 0.0017, 0.25, 0.5231], ["O", "4c", 0.0665, 0.25, 0.1431], ["O", "4c", 0.4091, 0.25, 0.6399], ["O", "8d", 0.2227, 0.0143, 0.8742]], "relaxed_in": "r²SCAN", "starting_structure": "a measured one from the Crystallography Open Database"}, "ground_state": {"method": "r²SCAN", "program": "dft", "energy_above_hull_meV_per_atom": 0, "magnetic_order": "none"}, "notes_on_the_results": {"notes": ["The line at 312 cm⁻¹ is 94% as strong as the strongest, so a small error could make them change places.", "In the vibration at 962 cm⁻¹, with the largest move of an atom taken as 0.1 Å, the first-order changes of length include −0.01 to +0.13 Å for Si–O (1.58 to 1.65 Å long, and changing most at 1.64) and −0.06 to +0.07 Å for Al–O (1.71 to 1.95 Å long, and changing most at 1.75).", "For the three strongest lines, the sites with at least 15% of the kinetic energy are: O3 (57%) in the Ag line at 962 cm⁻¹; Al2 (52%), O4 (18%) and O3 (17%) in the Ag line at 312 cm⁻¹; O4 (35%), Si (23%) and O3 (17%) in the Ag line at 455 cm⁻¹. An element's sites are numbered in the structure's order.", "A separate calculation of its harmonic spectrum, by frozen waves, found no imaginary mode at its own wavevectors."]}, "run_times": {"this_property": ["r²SCAN DFPT Γ-point phonons, permittivity and Born charges with their ground state (32 atoms, 36 k-points, further k-points of its own for the field's response): 47 s on 16 vCPUs (AMD EPYC).", "r²SCAN DFPT Raman tensors and χ⁽²⁾ with their ground state (32 atoms, 18 k-points, 36-point k-mesh for the density and further k-points of its own for the field's response): 46 s on 16 vCPUs (AMD EPYC).", "Together these used 25 vCPU-minutes."]}}